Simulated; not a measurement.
{"formula": "BaSr2CdO4", "space_group": "Cmcm", "property": "band gap", "method": {"name": "HSE06, without phonons or spin–orbit coupling, but for the values that name the coupling", "program": "dft", "known_error": "In our tests on 31 oxides and halides of Zn, Cd, Ga, In, Ge, Sn or Sb, HSE06's gap was nearly always narrower than the measured one, by 0.55 eV on average."}, "values": {"band_gap_eV": 3.64, "gap_type": "direct", "valence_top_at": "Γ", "conduction_bottom_at": "Γ", "least_direct_gap_eV": 3.64, "band_gap_with_spin_orbit_eV": 3.64}, "structure": {"cell": {"a": 3.659, "b": 12.376, "c": 12.606}, "sites": [["Ba", "4c", 0, 0.1165, 0.25], ["Sr", "8f", 0, 0.3712, 0.0405], ["Cd", "4c", 0, 0.851, 0.25], ["O", "4a", 0, 0, 0], ["O", "4c", 0, 0.4507, 0.25], ["O", "8f", 0, 0.2634, 0.6205]], "relaxed_in": "r²SCAN", "starting_structure": "a calculated one from the Alexandria database"}, "ground_state": {"method": "r²SCAN", "program": "dft", "energy_above_hull_meV_per_atom": 65, "band_gap_eV": 2.69, "magnetic_order": "none"}, "notes_on_the_results": {"notes": ["Spin–orbit coupling doesn't change the gap in r²SCAN on this structure, and so is taken not to change HSE06's."]}, "run_times": {"this_property": ["HSE06 single point with band energies (16 atoms, 40 k-points, bands at 3 k-points): 49 s on 16 vCPUs (Intel Xeon).", "r²SCAN+SOC single point with band energies (16 atoms, 40 k-points, with a search for the band edges over many further k-points): 20 s on 16 vCPUs (Intel Xeon).", "Together these used 18 vCPU-minutes.", "Of these, the runs added for a study of the band edges with spin–orbit coupling (methods run: r²SCAN+SOC) used 5.3 vCPU-minutes.", "A calculation may also rest on runs that weren't added for it."]}}